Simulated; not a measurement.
{"material": "amorphous Ag₂₄As₂₄Se₅₂", "family": "selector and phase-change alloys", "design": {"base": "Se", "second": "As", "second_percent": 24, "third": "Ag", "third_percent": 24, "fourth": null, "fourth_percent": 0}, "nominal_atomic_percent": {"Ag": 24.0, "As": 24.0, "Se": 52.0}, "method": "The learned potential PET-MAD-S 1.6 cooled 6 melts of about 100 atoms (starting temperature 900 to 1100 K) at 7.4 to 8.4 K/ps, under 1 GPa and with its pressure corrected to DFT's, to 45% of their starting temperature, and then to 300 K in a few ps. r²SCAN+rVV10 then relaxed each glass's atoms and volume at 0 K. The melts were cooled under a load, which was chosen to bring six trial glasses near their measured densities. So fast a quench leaves more disorder than a real glass has, and the composition may really crystallise or unmix. VASP then calculated the cells in r²SCAN+rVV10 at one k-point, without spin. A cell counts as relaxed if no force is over 0.15 eV/Å. A learned potential proposes how the ions follow a strain or a field, and directions in which it slides are pinned. That can leave one cell's modulus a fifth too high. The moduli are Voigt's averages, an upper bound. Neighbours are counted within 0.4 Å of the sum of their covalent radii but not across four-membered rings, and their means are over the atoms. The mean bond length averages each kind of bond's median. The formation energy is from the elements' crystals and molecules, whose runs had their own cutoff and k-meshes, with no correction. The electrons' responses are plain r²SCAN's. The spectrum is of independent electrons on a finer mesh, with the empty bands raised by HSE06's shift. Tauc's line is fitted where α is 100,000 to 400,000 per cm. The index is at 1550 nm, from that spectrum alone. The index leaves out the defects' absorption, below the Tauc gap or under 0.25 eV in r²SCAN. A nearly gapless cell's index can be a fifth from the others'.", "check_against_measurements": {"summary": "Against measurements on chalcogenide films and glasses, this method's mean error, and its root-mean-square error in a change, were: density 3% low and 4% (32 cases, and 1 with no value); Young's modulus 14% low and 20% (32 cases); index 7% high and 11% (18 cases); dielectric constant κ 4% high and 24% (8 cases, and 2 with no value); Tauc gap 22% low and 29% (27 cases). Over amorphous materials of all sorts, they were 1% high and 2% for 50 bond lengths, and 1% high and 13% for 53 coordination numbers. Between like materials the Tauc gap did no better than predicting no change. There were too few cases to judge dielectric constant κ. No formation energy or thermal conductivity was compared.", "properties": {"density": {"bar": "met", "least_change_taken_as_resolved": "10%"}, "Young's modulus": {"bar": "missed, with an error in a change of 20%, against a bar of 13% and 44% for predicting no change", "least_change_taken_as_resolved": "22%"}, "refractive index": {"bar": "missed, with an error in a change of 11%, against a bar of 3.5% and 22% for predicting no change", "least_change_taken_as_resolved": "13%"}, "mean bond length": {"bar": "missed, with an error in a change of 2.7% among films, against a bar of 2% and 22% for predicting no change", "least_change_taken_as_resolved": "4%"}, "mean coordination number": {"bar": "missed, with an error in a change of 13% (15% among films), against a bar of 10% and 69% for predicting no change", "least_change_taken_as_resolved": "17%"}}, "failed": {"Tauc gap, between like materials": "an error in a change of 29%, against a bar of 9% and 24% for predicting no change"}}, "remarks": ["Tauc's line is fitted to the cells' mean r²SCAN spectrum of independent electrons, raised by that much, where α is 100,000 to 400,000 cm⁻¹."], "density_g_per_cm3": {"mean": 5.683, "standard_error": 0.031, "cells": 6}, "youngs_modulus_gpa": {"mean": 26.007, "standard_error": 0.824, "cells": 6}, "refractive_index": {"mean": 3.712, "standard_error": 0.078, "cells": 4}, "tauc_gap_ev": {"mean": 0.931, "standard_error": 0.104, "cells": 4}, "mean_coordination": {"mean": 3.62, "standard_error": 0.032, "cells": 6}, "mean_bond_length_angstrom": {"mean": 2.606, "standard_error": 0.004, "cells": 6}, "formation_energy_ev_per_atom": {"mean": -0.044, "standard_error": 0.003, "cells": 6}, "reuss_lower_bound_on_youngs_modulus_gpa": 24.443, "neighbours": {"Ag": {"Ag": {"number": 1.125, "median_distance_angstrom": 2.974}, "As": {"number": 0.285, "median_distance_angstrom": 2.787}, "Se": {"number": 3.625, "median_distance_angstrom": 2.682}}, "As": {"Ag": {"number": 0.285, "median_distance_angstrom": 2.787}, "As": {"number": 0.264, "median_distance_angstrom": 2.527}, "Se": {"number": 2.736, "median_distance_angstrom": 2.432}}, "Se": {"Ag": {"number": 1.673, "median_distance_angstrom": 2.682}, "As": {"number": 1.263, "median_distance_angstrom": 2.432}, "Se": {"number": 0.186, "median_distance_angstrom": 2.376}}}, "spectrum": {"note": "Near and below the gap it includes the defect states that so fast a quench leaves.", "photon_energy_ev": [0.4, 0.9, 1.4, 1.9, 2.4, 2.9, 3.4, 3.9], "epsilon_2": [0.0, 7.129, 3.75, 5.758, 8.799, 10.383, 10.932, 10.734]}, "notes_on_the_results": {"remarks": ["Cell 1 gave no response to a field. Its gap in r²SCAN is under 0.25 eV, which is too narrow for a finite field.", "Cell 2 gave no response to a field. Its gap in r²SCAN is under 0.25 eV, which is too narrow for a finite field.", "Cell 3 gave no response to a field. Its gap in r²SCAN is under 0.25 eV, which is too narrow for a finite field.", "Cell 4 gave no response to a field. Its gap in r²SCAN is under 0.25 eV, which is too narrow for a finite field.", "HSE06's highest filled and lowest empty levels at Γ, which may be a defect's, lie 0.30, 0.24, 0.22, 0.29 eV apart in the cells. It puts the six levels on each side of the gap 0.37 eV further apart, on average, than r²SCAN does.", "The cells' own indices are 3.843, 3.479, 3.733, 3.784, and those cells' mean density is 5.709 g/cm³."]}, "run_times": ["melt and quench on the learned potential PET-MAD-S 1.6 (with VASP's single points, to correct its pressure), 6 runs (100 atoms): 2,736 to 6,754 s each on 4 vCPUs (AMD EPYC, Intel Xeon).", "r²SCAN+rVV10 relaxation in VASP, 6 runs (100 atoms): 852 to 2,323 s each on 16 vCPUs (AMD EPYC).", "a step, with no result, 4 runs: 130 to 178 s each on 16 vCPUs (AMD EPYC).", "r²SCAN+rVV10 elastic constants in VASP, 6 runs (100 atoms): 1,425 to 4,465 s each on 16 vCPUs (AMD EPYC).", "HSE06 levels in VASP, 4 runs (100 atoms): 399 to 443 s each on 16 vCPUs (AMD EPYC).", "r²SCAN optical spectrum in VASP, 4 runs (100 atoms): 814 to 999 s each on 16 vCPUs (AMD EPYC)."]}